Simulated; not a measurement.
{"formula": "W2SiP", "space_group": "P4mm", "property": "electric field gradients and quadrupole couplings", "method": {"name": "r²SCAN", "program": "dft", "known_error": "In our tests on 74 crystals, 83 quadrupole couplings of various elements lay typically 10% from the measured ones, and within 25% four times in five, though small ones can be far off."}, "notes": ["The gradients are for atoms at rest. Vzz is the tensor's principal value of largest size. A site's number counts its element's sites in the structure's order.", "Spin–orbit coupling is left out, which can move the gradients at and beside W. In our tests it moved some heavy elements' by next to nothing, and Bi's in Bi₂Se₃ by over half.", "We haven't compared a gradient at W1 and W2 with measurement, so the known error doesn't cover it."], "caution": "Some of these results are doubtful; see the notes after them.", "structure": {"cell": {"a": 3.15, "c": 5.599}, "sites": [["W", "1a", 0, 0, 0], ["W", "1b", 0.5, 0.5, 0.3304], ["Si", "1a", 0, 0, 0.537], ["P", "1b", 0.5, 0.5, 0.7965]], "relaxed_in": "r²SCAN", "starting_structure": "a calculated one from the Alexandria database"}, "values": {"sites": {"W1": {"Vzz_1e21_V_per_m2": -14.5, "asymmetry": 0.0}, "W2": {"Vzz_1e21_V_per_m2": 7.07, "asymmetry": 0.0}, "Si": {"Vzz_1e21_V_per_m2": -0.65, "asymmetry": 0.0}, "P": {"Vzz_1e21_V_per_m2": 1.61, "asymmetry": 0.0, "Vzz_axis": "along c (towards a neighbouring W)"}}}, "ground_state": {"method": "r²SCAN", "program": "dft", "energy_above_hull_meV_per_atom": 83, "magnetic_order": "none"}, "notes_on_the_results": {"notes": ["By Löwdin's projections, P's p orbital along the axis of Vzz holds 1.16 electrons, and the two across it 1.16 each on average. These counts move charge from anions to cations, so they compare only between sites with like neighbours, and to about 0.03 electron. In our tests an imbalance of under 0.2 electron followed the gradient poorly.", "At W1, W2 and Si, a coarser mesh of k-points may change the gradient by up to a quarter, or by 0.04 × 10²¹ V/m² where it is small."]}, "run_times": {"this_property": ["r²SCAN single point with electric field gradients (4 atoms, 17,500 k-points): 15 s on 16 vCPUs (AMD EPYC).", "r²SCAN single point with electric field gradients (4 atoms, 6,760 k-points): 24 s on 4 vCPUs (AMD EPYC).", "r²SCAN single point (4 atoms, 3,600 k-points): 20 s on 4 vCPUs (AMD EPYC).", "Together these used 6.9 vCPU-minutes."]}}